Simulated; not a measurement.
{"formula": "K2TeCl6", "space_group": "P2_1/c", "property": "Seebeck coefficient against doping and temperature", "of": {"carriers": "electrons"}, "method": {"name": "Boltzmann equation at a constant relaxation time, on HSE06's bands with spin–orbit coupling, as our own script fitted them to its levels and r²SCAN's", "program": "The DFT code and BoltzTraP2 26.3.1", "known_error": "In our only tests with gaps over 1 eV in r²SCAN, on three oxides and TiCoSb, whose gaps reach 2.2 eV, it fell short of all 14 measured coefficients, typically by a third. Our checks add no k-points between the lines that a note describes, so a value can occasionally be off by several times what they show, above all where many bands cross near an edge, as in a supercell."}, "notes": ["Each mass is that of one parabolic band with as many electrons and the same conductivity or Seebeck coefficient.", "The values without an axis are for grains of all orientations side by side. In so low a symmetry the axes are the conductivity's principal ones, which are found anew at each doping and temperature.", "While one sign of carrier conducts, the coefficient depends on how the relaxation time changes with energy, and not on its length. The second set of values has scattering in proportion to the density of states, which in doped crystals missed measurements by more, nearly always falling short, and sometimes had the wrong sign.", "The highest power factor is sought among the dopings of 10¹⁷ to 10²¹ per cm³ that give the coefficient the carriers' own sign, and leave the Fermi level within 0.5 eV of the gap.", "Doping only moves the Fermi level in the static crystal's bands, which is crude at 10²¹ per cm³. Phonon drag and polarons are left out, and whether the crystal can be so doped or so heated isn't calculated.", "The remaining notes are on the crystal's structure and ground state.", "The gap of a halide in r²SCAN+rVV10 is typically 25 to 35% too narrow, by our tests.", "With spin–orbit coupling a gap in r²SCAN+rVV10 is usually too narrow, so it needn't be nearer the real one than the gap without."], "structure": {"cell": {"a": 6.997, "b": 7.328, "c": 12.099, "beta": 124.46}, "sites": [["K", "4e", 0.2713, 0.0683, 0.7505], ["Te", "2a", 0, 0, 0], ["Cl", "4e", 0.1769, 0.0079, 0.2507], ["Cl", "4e", 0.229, 0.7095, 0.0335], ["Cl", "4e", 0.3353, 0.1957, 0.0387]], "relaxed_in": "r²SCAN+rVV10", "starting_structure": "a calculated one from the Materials Cloud three-dimensional crystals database, as copied in the data set Massive Atomic Diversity"}, "values": {"net_doping_per_cm3": [1e+18, 1e+19, 1e+20, 1e+21], "seebeck_coefficient_microvolt_per_K": {"300 K": [-552, -357, -187, -64], "600 K": [-673, -475, -281, -103], "900 K": [-715, -517, -319, -124]}, "seebeck_coefficient_with_scattering_by_density_of_states_microvolt_per_K": {"300 K": [-458, -262, -82, -1], "600 K": [-577, -379, -186, -30], "900 K": [-641, -442, -246, -63]}, "seebeck_coefficient_by_axis_microvolt_per_K": {"best conducting": {"300 K": [-558, -363, -193, -64], "600 K": [-674, -476, -282, -100], "900 K": [-714, -515, -318, -120]}, "second": {"300 K": [-546, -351, -180, -58], "600 K": [-667, -469, -276, -101], "900 K": [-712, -514, -317, -124]}, "third": {"300 K": [-548, -354, -187, -76], "600 K": [-679, -482, -289, -114], "900 K": [-723, -524, -327, -132]}}, "conductivity_over_relaxation_time_1e18_per_ohm_m_s": {"300 K": [0.018, 0.18, 1.5, 8.4], "600 K": [0.0097, 0.096, 0.91, 6.2], "900 K": [0.0063, 0.063, 0.61, 4.7]}, "conductivity_over_relaxation_time_by_axis_1e18_per_ohm_m_s": {"best conducting": {"300 K": [0.024, 0.24, 2.1, 12], "600 K": [0.014, 0.13, 1.3, 8.8], "900 K": [0.0089, 0.088, 0.86, 6.5]}, "second": {"300 K": [0.019, 0.18, 1.6, 7.8], "600 K": [0.0095, 0.094, 0.88, 5.8], "900 K": [0.0061, 0.061, 0.59, 4.4]}, "third": {"300 K": [0.011, 0.11, 0.9, 5.2], "600 K": [0.006, 0.059, 0.56, 4.0], "900 K": [0.004, 0.04, 0.39, 3.1]}}, "fermi_level_above_the_conduction_band_bottom_eV": {"300 K": [-0.1, -0.04, 0.03, 0.13], "600 K": [-0.28, -0.16, -0.04, 0.11], "900 K": [-0.49, -0.31, -0.13, 0.07]}, "conductivity_mass_in_electron_masses": {"300 K": [1.6, 1.6, 1.8, 3.4], "600 K": [2.9, 2.9, 3.1, 4.5], "900 K": [4.4, 4.5, 4.6, 6.0]}, "seebeck_mass_in_electron_masses": {"300 K": [1.6, 1.6, 1.9, 2.2], "600 K": [2.0, 2.0, 2.0, 1.9], "900 K": [1.9, 1.9, 1.8, 1.6]}, "highest_power_factor_over_relaxation_time_1e10_W_per_m_K2_s": {"300 K": 6.1, "600 K": 9.3, "900 K": 9.1}, "doping_at_that_power_factor_per_cm3": {"300 K": 3e+20, "600 K": 4e+20, "900 K": 4e+20}, "seebeck_coefficient_at_that_power_factor_microvolt_per_K": {"300 K": -133, "600 K": -182, "900 K": -196}, "gap_of_these_bands_eV": 3.22}, "ground_state": {"method": "r²SCAN+rVV10", "program": "dft", "energy_above_hull_meV_per_atom": 0, "magnetic_order": "none"}, "notes_on_the_results": {"notes": ["The bands are r²SCAN's, corrected by a fit to HSE06's own levels at 35 k-points. Near the edges the fit misses a point that is left out of it by about 1 meV, on average.", "The bands have a gap of 3.22 eV, against a gap of 2.72 eV in r²SCAN with spin–orbit coupling.", "Within 0.3 eV of their bottom, the conduction bands have minima at the zone-boundary point k = (0.5, 0, 0) (one valley), at Γ (one valley, 0.07 eV higher), at the zone-boundary point k = (0, 0.5, 0.5) (one valley, 0.09 eV higher), at the zone-boundary point k = (0.5, 0, 0) (one valley, 0.17 eV higher) and further off at other points. Here k is in the reciprocal axes of the conventional cell. Valleys with a barrier of under 15 meV between them count as one. Where two bands cross, the interpolation can make the crossing look like a valley.", "The sums count the calculated bands' states within 1.2 eV of the band edges, with BoltzTraP2's limit on the Fermi function's argument (fd._FD_XMAX) set to 60. For the second set, our script finds the mean squared velocity at each energy in bins of 0.005 meV, on up to eight randomly shifted k-meshes.", "BoltzTraP2 interpolated the bands from 365 k-points that symmetry leaves distinct, and misses further points near the edges by about 1 meV. The crystal's lattice planes lie up to 10.0 Å apart, so each k-point near a band edge was put on a line of 12 across the zone, at right angles to those planes. As a check, the sums were repeated with lines of half as many, and with a Fourier series that is smoother from one line to the next, each time with other random shifts. That changes the given tables of Seebeck coefficients and conductivities by 1% or less, with a coefficient's size taken as at least 86 μV/K and at most 500."]}, "run_times": {"this_property": ["r²SCAN single point (18 atoms, 24 k-points): 9 s on 4 vCPUs (AMD EPYC).", "r²SCAN single point (18 atoms, 72 k-points): 10 s on 16 vCPUs (AMD EPYC).", "r²SCAN single point with band energies, 2 runs (18 atoms, 24 k-points): 9 s (bands at 21 k-points) and 15 s (bands at 54 k-points) on 16 vCPUs (AMD EPYC).", "r²SCAN single point with band energies (18 atoms, 24 k-points, bands at 10 k-points): 18 s on 4 vCPUs (AMD EPYC).", "r²SCAN+SOC single point with band energies, 5 runs (18 atoms, 24 k-points): from 15 s (bands at 5 k-points) to 2.1 min (bands at 78 k-points) on 16 vCPUs (Intel Xeon), summing to 4.8 min.", "Gaussian-process model of a hybrid's correction to the bands, 3 runs: 1 to 2 s each on 4 vCPUs (AMD EPYC), summing to 4 s.", "HSE06+SOC single point with band energies, 2 runs (18 atoms, 8 k-points, light settings): 2.1 min (bands at 12 k-points) and 2.3 min (bands at 18 k-points) on 32 vCPUs.", "r²SCAN+SOC single point with band energies, 3 runs (18 atoms, 24 k-points): from 78 s (bands at 73 k-points) to 80 s (bands at 74 k-points) on 16 vCPUs (Intel Xeon), summing to 4.0 min.", "BoltzTraP2, band interpolation and Boltzmann transport, 3 runs (18 atoms, 8 bands): from 8 s (197 irreducible k-points) to 12 s (365 irreducible k-points) on 4 vCPUs (AMD EPYC), summing to 31 s.", "BoltzTraP2, band interpolation and search for valleys (18 atoms, 8 bands, 150 irreducible k-points): 3 s on 4 vCPUs (AMD EPYC).", "Together these used 4.9 vCPU-hours."]}}